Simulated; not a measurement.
{"formula": "Hf3N4", "space_group": "I-43d", "property": "point defect", "of": {"defect": "interstitial Li"}, "method": {"name": "r²SCAN supercell at one k-point, searched from several starting structures in PBEsol, corrected for its size, and set against HSE06's band edges", "program": "VASP 6.6.1, with our DFT code for the band edges and the permittivity, and pydefect 0.10.1 for the correction", "known_error": "This sort of defect wasn't checked systematically, but donors' levels deeper than 0.1 eV were 0.4 eV from measured ones on average, and anion vacancies' 0.6 eV; formation energies were 0.5 eV off for Schottky and Frenkel pairs, nearly all in halides, and a like calculation of neutral oxygen vacancies was 0.8 eV off."}, "notes": ["Charges from +1 to −1 were calculated, in a supercell of 56 atoms whose images lie 9.5 Å apart. There, at one mean-value k-point, away from Γ, VASP relaxed seven defect structures with PBEsol, and then, with r²SCAN, the best at each charge that the defect held. A relaxation stops, often at its first step in the second functional, once it is predicted to gain under 4 meV more in the first or 8 meV in the second, and that gain is counted. One that runs out of steps may have up to 50 meV left. The size correction (after Kumagai and Oba) uses a static permittivity of 41.", "Only the nearest neighbours are listed, so longer bonds may be left out.", "The remaining notes are on the crystal's structure and ground state.", "The measured crystal that matches it was made under high pressure, and may be only metastable at normal pressure.", "A real form can lie above another if it is made at high pressure or temperature. DFT can also misrank two forms, as r²SCAN puts rutile above anatase, and hcp Co above bcc.", "The gap in r²SCAN is typically 20 to 30% too narrow, by our tests.", "With spin–orbit coupling a gap in r²SCAN is usually too narrow, so it needn't be nearer the real one than the gap without."], "caution": "Some of these results are doubtful; see the notes after them.", "values": {"host_band_gap_eV": 1.95, "stable_charges": [1, 0], "transition_levels": [{"charges": "+1/0", "above_valence_band_eV": 1.94, "below_conduction_band_eV": 0.0, "kind": "shallow donor"}], "formation_energy_with_fermi_level_at_valence_band_top_eV": {"+1": 4.05, "0": 5.99}, "formation_energy_with_fermi_level_in_mid_gap_eV": 5.02, "growth_for_these_energies": {"chemical_potentials_from_elements_at_0_K_eV": {"Li": -2.33}, "in_equilibrium_with": ["solid Hf₄N₅ from Alexandria", "solid LiHf₂N₃ (structure by analogy)"]}}, "structure": {"cell": {"a": 6.708}, "sites": [["Hf", "12a", 0.375, 0, 0.25], ["N", "16c", 0.0649, 0.0649, 0.0649]], "relaxed_in": "r²SCAN", "starting_structure": "a measured one from the Crystallography Open Database"}, "ground_state": {"method": "r²SCAN", "program": "our DFT code", "energy_above_hull_meV_per_atom": 87, "magnetic_order": "none"}, "notes_on_the_results": {"notes": ["Aligned by the mean electrostatic potential, HSE06's valence-band top lies 0.41 eV below r²SCAN's, and its conduction-band bottom 0.18 eV above r²SCAN's, whose gap is 1.36 eV with the supercell's settings. These values leave out spin–orbit coupling, which narrows the ground state's gap by 0.11 eV. Unless it is said below, a deep level stays put while those edges move, so its depth changes by that edge's shift.", "The level (+1/0) is shallow: no deeper state of its electron was found by a search that began in PBEsol, and a hydrogen-like model with a calculated band mass of 0.43 free-electron masses binds it by under 0.01 eV.", "At a charge of +1, it has 4 N at 1.83 Å.", "By these energies the crystal can't form from N₂ at 1000 K and 1 bar (−1.03 eV for N), so the growth that needs the least of that gas is taken, whether or not it is the best. From its element at 0 K, whatever else that would form, it costs 2.33 eV less.", "With the Fermi level at the valence-band top, the formation energy is 10.27 eV at a charge of −1. By these runs that charge is never stable, and in a larger cell the defect may not keep it.", "The remaining notes are on the crystal's structure and ground state.", "The crystal lies 87 meV per atom above another structure of this formula, one from OQMD in space group C2/m."]}, "run_times": {"this_property": ["Our DFT code, HSE06 single point with band energies (14 atoms, 5×5×5 k-mesh, bands at 1 k-point): 54 s on 16 vCPUs (AMD EPYC).", "Our DFT code, r²SCAN single point with band energies (14 atoms, 5×5×5 k-mesh, bands at 4 k-points): 10 s on 4 vCPUs (AMD EPYC).", "Our DFT code, r²SCAN DFPT Γ-point phonons, permittivity and Born charges with their ground state (14 atoms, 6×6×6 k-mesh, further k-points of its own for the field's response): 65 s on 16 vCPUs (AMD EPYC).", "pydefect, finite-size charge corrections, 7 runs: 2 to 3 s each on 4 vCPUs (AMD EPYC), summing to 15 s.", "Its runs, timed or not, include those on the perfect crystal, and any on an element, but not those behind its hull of competing phases."]}}